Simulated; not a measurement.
{"formula": "SrPdSn2", "space_group": "Cmcm", "property": "Mössbauer parameters", "of": {"nucleus": "119Sn"}, "method": {"name": "r²SCAN", "program": "dft", "known_error": "In our tests its isomer shifts missed 27 measured ones by 0.12 mm/s on average, and its splittings were typically a quarter off, and too large for tin(II)."}, "notes": ["The parameters are for atoms at rest. Velocities are for the γ ray of 23.87 keV. The splitting has the sign of eQVzz, for the excited level's tabulated quadrupole moment Q of −132 mb (Stone, IAEA, INDC(NDS)-0833, 2021). A site's number counts its element's sites in the structure's order.", "The isomer shift is against CaSnO₃ or SnO₂, from the density at the nucleus by a straight line that is fitted to the measured shifts of 27 sites. How well it ranks similar crystals hasn't been tested.", "Spin–orbit coupling is left out, which can move the gradients at and beside Sn. In our tests it moved some heavy elements' by next to nothing, and Bi's in Bi₂Se₃ by over half."], "caution": "The crystal's structure or ground state is in some doubt; see the notes after the results.", "structure": {"cell": {"a": 4.663, "b": 19.724, "c": 4.574}, "sites": [["Sr", "4c", 0, 0.1093, 0.25], ["Pd", "4c", 0, 0.3232, 0.25], ["Sn", "4c", 0, 0.4572, 0.25], ["Sn", "4c", 0, 0.7501, 0.25]], "relaxed_in": "r²SCAN", "starting_structure": "a calculated one from the Alexandria database"}, "values": {"sites": {"Sn1": {"isomer_shift_mm_per_s": 2.0, "quadrupole_splitting_mm_per_s": -0.52, "Vzz_1e21_V_per_m2": 5.96, "asymmetry": 0.56, "Vzz_axis": "along c"}, "Sn2": {"isomer_shift_mm_per_s": 1.87, "quadrupole_splitting_mm_per_s": 1.17, "Vzz_1e21_V_per_m2": -14.1, "asymmetry": 0.11, "Vzz_axis": "along b"}}, "mean_isomer_shift_mm_per_s": 1.94}, "ground_state": {"method": "r²SCAN", "program": "dft", "energy_above_hull_meV_per_atom": 0, "magnetic_order": "none"}, "notes_on_the_results": {"notes": ["At Sn1, a coarser mesh of k-points changes the quadrupole splitting by 0.03 mm/s.", "By Löwdin's projections, Sn1's valence shell holds 1.35 s and 2.84 p electrons, of which the p orbital along the axis of Vzz holds 0.85 electrons, and the two across it 0.99 each on average; Sn2's valence shell holds 1.37 s and 2.72 p electrons, of which the p orbital along the axis of Vzz holds 1.05 electrons, and the two across it 0.83 each on average. These counts move charge from anions to cations, so they compare only between sites with like neighbours, and to about 0.03 electron. In our tests such counts followed large changes of a gradient, but not always those of about 10%. In a few test crystals an s electron was worth about +3.6 mm/s of shift, and a p electron −0.4.", "The remaining notes are on the crystal's structure and ground state.", "Learned potentials relaxed some other structures of this formula and put them higher, and DFT didn't calculate them, so one may still be lower."]}, "run_times": {"this_property": ["r²SCAN single point with electric field gradients, 2 runs (8 atoms): 13 s (896 k-points) and 23 s (1,872 k-points) on 16 vCPUs (AMD EPYC).", "r²SCAN single point (8 atoms, 432 k-points): 31 s on 4 vCPUs (AMD EPYC).", "Together these used 12 vCPU-minutes."]}}